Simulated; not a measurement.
{"formula": "PrNb3O9", "space_group": "P2_1/c", "property": "Bader charges", "method": {"name": "r²SCAN, with Bader's analysis of the density", "program": "our DFT code", "known_error": "In our tests on ten compounds of lanthanides with 4f in the core, our DFT code's charge on the lanthanide was 0.03 to 0.08 e higher than VASP's, and no other element's differed by more."}, "notes": ["Sites are numbered by element in the order of the structure's list, and are given only where an element's atoms differ by 0.05 e or more.", "A Bader charge is not an oxidation state: in a salt it's usually smaller, and in an alloy it also counts how the atoms share the space.", "Our own script averages the atoms' charges, and gives any maximum of the density on a bond between two like atoms of a non-metal or metalloid to those atoms.", "The remaining notes are on the crystal's structure and ground state.", "Pr is calculated as trivalent, with its 4f electrons held in the core, so their moment and levels are left out. Its PAW file is pslibrary's, regenerated with an added f projector that was set by agreement with VASP.", "Pr's filled 4f level can really lie above the anions' bands, and narrow the gap greatly.", "The gap in r²SCAN is usually too narrow, unless a real 4f level lies inside it."], "structure": {"cell": {"a": 5.404, "b": 7.645, "c": 16.4, "beta": 92.13}, "sites": [["Pr", "4e", 0.032, 0.2499, 0.4675], ["Nb", "4e", 0.0078, 0.0294, 0.2487], ["Nb", "4e", 0.4726, 0.0178, 0.6003], ["Nb", "4e", 0.4797, -0.0015, 0.1007], ["O", "4e", 0.0947, 0.2451, 0.7418], ["O", "4e", 0.1516, 0.5516, 0.6437], ["O", "4e", 0.1559, 0.5588, 0.1438], ["O", "4e", 0.2667, 0.5367, 0.4827], ["O", "4e", 0.2671, 0.5351, 0.983], ["O", "4e", 0.315, 0.5483, 0.8112], ["O", "4e", 0.3193, 0.5529, 0.3101], ["O", "4e", 0.3549, 0.2488, 0.0814], ["O", "4e", 0.4439, 0.2488, 0.9045]], "relaxed_in": "r²SCAN", "starting_structure": "a measured one from the Crystallography Open Database"}, "values": {"mean_charges_e": {"Pr": 2.3, "Nb": 2.88, "O": -1.22}, "charges_of_unlike_sites_e": {"O1": -1.1, "O2": -1.24, "O3": -1.24, "O4": -1.31, "O5": -1.32, "O6": -1.12, "O7": -1.13, "O8": -1.23, "O9": -1.25}, "mean_basin_volumes_Å3": {"Pr": 16.8, "Nb": 9.2, "O": 13.9}}, "ground_state": {"method": "r²SCAN", "program": "our DFT code", "energy_above_hull_meV_per_atom": 0, "magnetic_order_without_4f_moments": "none"}, "run_times": {"this_property": ["Our DFT code, r²SCAN single point with Bader charges (52 atoms, 75 k-points): 30 s on 16 vCPUs (AMD EPYC)."]}}